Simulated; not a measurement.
{"series": "Ir adatoms on metals' fcc (100) faces", "what_changes": "the substrate's metal", "about": "These values are gathered from the members' own records, and the series may have further members that aren't given here. A pair of members is compared in the methods that have both. The methods disagree on it if two put it in opposite orders, each by more than any stated margin, and it's otherwise too close to tell if one is within that margin. Signs are counted likewise. A percentage is null where the mean size is within the margin. Agreement between methods doesn't show that they're right.", "quantities": [{"quantity": "adsorption energy, in eV", "methods_and_checks": ["Plane-wave PAW in the DFT code. Sites and paths were searched on a learned potential that was corrected to each member's first method, and were converged in every semilocal one, while any hybrid's values are single points. An adsorption energy is from the clean slab and the free atom, and is negative where the atom binds. Against 26 measured adsorption energies of metal atoms, nearly all on metals, r²SCAN+rVV10's median error is 26% (0.53 eV; always guessing the measured median gives 15%), and it binds too strongly in 21. That misses our mark of 10%."], "members": [{"member": "Al(100)", "note": "Its own record lists a doubt, and the adatom is only metastable on the surface.", "r²SCAN+rVV10": -8.893, "PBEsol": -9.747, "RPBE": -8.14}, {"member": "fcc Co(100)", "note": "Its own record lists a doubt.", "RPBE": -5.591, "r²SCAN+rVV10": -6.13}, {"member": "Ni(100)", "RPBE": -5.272, "r²SCAN+rVV10": -6.236}, {"member": "Cu(100)", "r²SCAN+rVV10": -5.024, "PBEsol": -5.741, "RPBE": -4.302}, {"member": "Rh(100)", "note": "Its own record lists a doubt.", "r²SCAN+rVV10": -6.171, "PBEsol": -6.849, "RPBE": -5.3}, {"member": "Pd(100)", "note": "Its own record lists a doubt.", "PBEsol": -6.009, "r²SCAN+rVV10": -5.39, "RPBE": -4.522}, {"member": "Ag(100)", "note": "Its own record lists a doubt.", "r²SCAN+rVV10": -3.915, "PBEsol": -4.683, "RPBE": -3.267}, {"member": "Ir(100)", "r²SCAN+rVV10": -6.714, "PBEsol": -7.393, "RPBE": -5.837}, {"member": "Pt(100)", "note": "Its own record lists a doubt.", "r²SCAN+rVV10": -6.199, "PBEsol": -6.822, "RPBE": -5.25}, {"member": "Au(100)", "note": "Its own record lists a doubt, and the adatom is only metastable on the surface. A rearranged structure has an adsorption energy of -5.33 eV in r²SCAN+rVV10.", "r²SCAN+rVV10": -4.563, "PBEsol": -5.342, "RPBE": -3.801}], "agreement": {"margin": 0.02, "all methods": {"on_each_member's_sign": {"agree": 10, "disagree": 0}, "on_each_pair's_order": {"agree": 40, "disagree": 5}}, "RPBE against r²SCAN+rVV10": {"on_each_member's_sign": {"agree": 10, "disagree": 0}, "on_each_pair's_order": {"agree": 40, "disagree": 5}, "mean_difference": 0.795, "mean_absolute_difference_as_percent_of_the_mean_size": 13.4, "mean_absolute_difference_in_changes_between_members_as_percent_of_their_mean_size": 10.5}, "PBEsol against r²SCAN+rVV10": {"on_each_member's_sign": {"agree": 8, "disagree": 0}, "on_each_pair's_order": {"agree": 27, "disagree": 1}, "mean_difference": -0.715, "mean_absolute_difference_as_percent_of_the_mean_size": 12.2, "mean_absolute_difference_in_changes_between_members_as_percent_of_their_mean_size": 5.5}}}, {"quantity": "barrier for hopping, in the easiest direction, in eV", "methods_and_checks": ["Plane-wave PAW in the DFT code. Sites and paths were searched on a learned potential that was corrected to each member's first method, and were converged in every semilocal one, while any hybrid's values are single points. A barrier for hopping is the highest saddle on the lowest route that was found from the adatom's lowest site to a copy of it, less that site's energy. On flat faces, mostly of metals, r²SCAN+rVV10's barriers have a median error of 26% against 87 measurements, which misses our mark of 20%."], "members": [{"member": "fcc Co(100)", "note": "Its own record lists a doubt.", "RPBE": 1.004, "r²SCAN+rVV10": 1.022}, {"member": "Ni(100)", "RPBE": 1.115, "r²SCAN+rVV10": 1.175}, {"member": "Cu(100)", "r²SCAN+rVV10": 1.122, "PBEsol": 1.195, "RPBE": 1.103}, {"member": "Rh(100)", "note": "Its own record lists a doubt.", "r²SCAN+rVV10": 1.188, "PBEsol": 1.243, "RPBE": 1.076}, {"member": "Pd(100)", "note": "Its own record lists a doubt.", "PBEsol": 1.372, "r²SCAN+rVV10": 1.292, "RPBE": 1.179}, {"member": "Ag(100)", "note": "Its own record lists a doubt.", "r²SCAN+rVV10": 1.077, "PBEsol": 1.338, "RPBE": 1.107}, {"member": "Ir(100)", "r²SCAN+rVV10": 1.238, "PBEsol": 1.228, "RPBE": 1.069}, {"member": "Pt(100)", "note": "Its own record lists a doubt.", "r²SCAN+rVV10": 1.44, "PBEsol": 1.514, "RPBE": 1.28}, {"member": "Au(100)", "note": "Its own record lists a doubt, and the adatom is only metastable on the surface. A rearranged structure has an adsorption energy of -5.33 eV in r²SCAN+rVV10.", "r²SCAN+rVV10": 1.422, "PBEsol": 1.669, "RPBE": 1.399}], "agreement": {"margin": 0.02, "r²SCAN+rVV10 against RPBE": {"on_each_member's_sign": {"agree": 9, "disagree": 0}, "on_each_pair's_order": {"agree": 25, "disagree": 5, "too_close_to_tell": 6}, "mean_difference": 0.0716, "mean_absolute_difference_as_percent_of_the_mean_size": 6.8, "mean_absolute_difference_in_changes_between_members_as_percent_of_their_mean_size": 61.7}, "PBEsol against RPBE": {"on_each_member's_sign": {"agree": 7, "disagree": 0}, "on_each_pair's_order": {"agree": 17, "disagree": 2, "too_close_to_tell": 2}, "mean_difference": 0.192, "mean_absolute_difference_as_percent_of_the_mean_size": 16.4, "mean_absolute_difference_in_changes_between_members_as_percent_of_their_mean_size": 50.7}}}, {"quantity": "barrier for exchange with a surface atom, in eV", "methods_and_checks": ["Plane-wave PAW in the DFT code. Sites and paths were searched on a learned potential that was corrected to each member's first method, and were converged in every semilocal one, while any hybrid's values are single points. In an exchange the adatom takes a surface atom's place, and that atom becomes the adatom. On flat faces, mostly of metals, r²SCAN+rVV10's barriers have a median error of 26% against 87 measurements, which misses our mark of 20%."], "members": [{"member": "Ni(100)", "RPBE": 0.942, "r²SCAN+rVV10": 1.053}, {"member": "Cu(100)", "r²SCAN+rVV10": 0.699, "PBEsol": 0.677, "RPBE": 0.593}, {"member": "Rh(100)", "note": "Its own record lists a doubt.", "r²SCAN+rVV10": 0.918, "PBEsol": 1.009, "RPBE": 0.817}, {"member": "Pd(100)", "note": "Its own record lists a doubt.", "PBEsol": 0.346, "r²SCAN+rVV10": 0.504, "RPBE": 0.348}, {"member": "Ag(100)", "note": "Its own record lists a doubt.", "r²SCAN+rVV10": 0.388, "PBEsol": 0.425, "RPBE": 0.292}, {"member": "Ir(100)", "r²SCAN+rVV10": 0.594, "PBEsol": 0.709, "RPBE": 0.53}, {"member": "Pt(100)", "note": "Its own record lists a doubt.", "r²SCAN+rVV10": 0.187, "PBEsol": 0.234, "RPBE": 0.151}, {"member": "Au(100)", "note": "Its own record lists a doubt, and the adatom is only metastable on the surface. A rearranged structure has an adsorption energy of -5.33 eV in r²SCAN+rVV10.", "r²SCAN+rVV10": 0.145, "PBEsol": 0.155, "RPBE": 0.064}], "agreement": {"margin": 0.02, "r²SCAN+rVV10 against RPBE": {"on_each_member's_sign": {"agree": 8, "disagree": 0}, "on_each_pair's_order": {"agree": 28, "disagree": 0}, "mean_difference": 0.0939, "mean_absolute_difference_as_percent_of_the_mean_size": 20.1, "mean_absolute_difference_in_changes_between_members_as_percent_of_their_mean_size": 10.9}, "PBEsol against RPBE": {"on_each_member's_sign": {"agree": 7, "disagree": 0}, "on_each_pair's_order": {"agree": 19, "disagree": 2}, "mean_difference": 0.109, "mean_absolute_difference_as_percent_of_the_mean_size": 27.3, "mean_absolute_difference_in_changes_between_members_as_percent_of_their_mean_size": 24.3}}}]}